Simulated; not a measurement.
{"fragment": "CH3C(CH3)CH3", "formula": "C4H9", "face": "TiN(100)", "about": "Part of a network of reactions for the thermal atomic layer deposition of TiN on itself. The slab was cut from the crystal at rev-vdW-DF2's lattice (a = 4.230 Å), and is 6.4 Å thick, with its lowest 50% of atoms held and N and Ti outermost. In rev-vdW-DF2 it had the lowest surface energy of 6 endings with the film's own formula, of 6 low-index faces that aren't polar, each in its smallest cell. In rev-vdW-DF2's tests of this slab with Cl, CO and an adatom, a finer k-mesh than the energies' moved an energy of adsorption by up to 0.03 eV (1.4%), a wider cell (where the site was the same) by 0.010 eV (0.5%), and more held layers by 0.12 eV (6.2%), where the percentages are of those energies' mean size. Its low work function can bring the program's warning of density in the vacuum, but 7.5 Å more vacuum moved the energies of NH₃, NH₂ and Br by under 0.001 eV (0.1% of their binding). Vibrations are taken on a rigid slab, so by the reduced mass the stretch of a bond to one of its N, other than H's, can be a quarter or more too low.", "method": "Plane-wave PAW DFT. rev-vdW-DF2 made the structures and vibrations, from starts that learned potentials proposed, and r²SCAN+rVV10, optB88-vdW and RPBE are single points on those structures. optB88-vdW is close kin to rev-vdW-DF2, so their agreement shows little, and RPBE has no dispersion, so it binds large fragments too weakly. A star marks what is adsorbed. Each fragment is alone in its cell on a clean face, where a film that grows is crowded and rough. Energies are electronic, with no zero-point energy unless they say so. The slab is Ti48N48, with its lowest 48 atoms held, in a cell of 1.07 nm² by 25 Å, with a dipole correction. Its k-mesh is 2×2 shifted for structures and 3×3 for energies, which are extrapolated from a Gaussian smearing of 0.2 eV. Each energy had a search for lower electronic states. rev-vdW-DF2's also tested for a magnet, and the other methods have spin only where it found one. Free molecules and solids were relaxed in rev-vdW-DF2 too, in cells and meshes of their own, and each method has one cutoff for them and the slab. Atoms count as bonded within 1.22 times the sum of their covalent radii plus 0.1 Å, and hollows of different stacking aren't told apart. Wavenumbers are with the slab held still, so by the reduced mass the stretch of a bond to one of its atoms is too low, by up to about half where that atom is much the lighter.", "search": "The learned potential PET-MAD relaxed 112 starts, which were made by docking it at random sites. It then tried 64 changes to the lowest. Another learned potential relaxed 144 more starts. DFT relaxed 2 of the proposed structures.", "known_errors": ["Against 9 binding energies of H, O and small molecules on Ru, Rh and Ir, derived from measurements, the mean absolute error was 0.33 eV (29% of the mean size) in rev-vdW-DF2, 0.49 (43%) in r²SCAN+rVV10, 0.33 (29%) in optB88-vdW and 0.29 (25%) in RPBE. In rev-vdW-DF2, all of them were too strong. RPBE's error is mostly that of NH₃ and two alkanes, which it binds too weakly or not at all. In rev-vdW-DF2, 7 differences between them of over 0.2 eV (0.61 on average) were 25% off, and 100% had the right sign. So rev-vdW-DF2 missed our pass mark (0.2 eV and 25%, with differences under 50% off and 85% right in sign). Trends between faces are barely tested. No measured case had a halogen, a precursor or a large ligand, or was on Mo or a compound.", "A random 75 early fragments were searched again, about three times as hard and from another seed. In rev-vdW-DF2 that found a state over 0.1 eV lower (3% of a mean formation energy) in 6 of them, by at most 0.8 eV. The larger ones among them had had about 50 to 65 starts on PET-MAD, where later ones have 112."], "formation_energy_eV": {"reaction": "4 CH4(g) → CH3C(CH3)CH3* + 3.5 H2(g)", "rev-vdW-DF2": 2.32, "r²SCAN+rVV10": 2.39, "optB88-vdW": 2.16, "RPBE": 3.71, "range": "1.55 eV, 59% of their mean size (0.23 eV without RPBE)", "signs": "agree"}, "in_rev-vdW-DF2": {"bonded": "C to 1 Ti", "bonds_to_the_slab_Å": {"C5–Ti(s)": [2.26]}, "own_bonds_Å": {"C1–C5": 1.53, "C5–C6": 1.53, "C5–C10": 1.53}, "bader_charge_e": -0.56, "bader_charges_e": {"C1": 0.02, "C5": -0.25, "C6": 0.01, "C10": 0.01}, "work_function_eV": {"clean": 3.17, "with_it": 3.62}, "d_band_centre_of_the_bonded_atoms_when_clean_eV": 0.79, "largest_move_of_a_slab_atom_Å": 0.24, "wavenumbers_cm-1": "36 67 83 195 221 231 287 308 317 367 378 468 785 909 914 916 965 978 1103 1154 1157 1313 1323 1350 1405 1411 1428 1430 1444 1453 2825 2831 2836 2853 2858 2914 2947 2968 2970", "structure_Å": "C1 0.00 0.00 3.03; H2 -1.00 0.40 2.77; H3 0.01 -0.12 4.14; H4 0.74 0.78 2.78; C5 0.30 -1.32 2.32; C6 1.67 -1.82 2.79; H7 2.47 -1.09 2.58; H8 1.95 -2.79 2.32; H9 1.69 -2.01 3.88; C10 -0.74 -2.35 2.77; H11 -0.69 -2.54 3.86; H12 -1.77 -2.02 2.54; H13 -0.58 -3.34 2.30; Ti(s) 0.27 -1.04 0.09"}, "run_times": ["a search for a fragment's poses with the learned potential PET-MAD (109 atoms): 309 s on 16 vCPUs (AMD EPYC).", "relaxations with a learned potential, and not DFT (109 atoms): 9 s on one shared H100.", "rev-vdW-DF2 relaxation of a slab, 3 runs (96 to 109 atoms): 72 to 693 s each on 16 vCPUs (Intel Xeon).", "rev-vdW-DF2 single point on a slab, with a search for lower electronic states, 3 runs (96 to 109 atoms): 53 to 430 s each on 16 vCPUs (AMD EPYC, Intel Xeon).", "r²SCAN+rVV10 single point on a slab, with a search for lower electronic states, 2 runs (96 to 109 atoms): 141 to 413 s each on 16 vCPUs (AMD EPYC).", "optB88-vdW single point on a slab, with a search for lower electronic states, 2 runs (96 to 109 atoms): 53 to 64 s each on 16 vCPUs (AMD EPYC).", "RPBE single point on a slab, with a search for lower electronic states, 2 runs (96 to 109 atoms): 125 to 140 s each on 16 vCPUs (Intel Xeon).", "rev-vdW-DF2 force constants of an adsorbate by finite differences in the DFT code, 3 runs (109 atoms): 464 to 614 s each on 16 vCPUs (AMD EPYC, Intel Xeon)."]}